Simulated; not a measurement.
{"material": "amorphous SiO₂/largely crystalline HfO₂ with an oxide layer of Lu", "family": "dipole layers between amorphous silica and largely crystalline hafnia", "design": {"dopant": "Lu", "codopant": null, "share": 50}, "added_cations_1e14_per_cm2": {"Lu": 7.26}, "method": "Learned potentials made this structure. NEP89 quenched the two films, and PET-MAD relaxed them, and then, with every mass set to 25 u, melted the middle of the stack at 5000 K, held it at 3200 K for 4.5 ps, cooled it to 1400 K in 9 ps and then to 100 K, and relaxed it. r²SCAN at 500 eV (PAW, Γ point, dipole correction) then relaxed it for up to 12 steps, towards 0.12 eV/Å. Atoms tagged 0 stayed where the potentials put them, and those tagged 2 moved as one body. The undoped stacks' and crystalline oxides' values were calculated beforehand in the DFT code, with the same PAW files. A threshold shift is the vacuum step of a blank, which is the same stack with a layer of HfO₂, less this stack's.", "check_against_measurements": "This method missed its check: for six elements, differences between mean shifts were 0.32 V off, where 0.25 was allowed and predicting no change gives 0.44. That supports a large change's direction, and not its size. The other quantities are unchecked. No measured shift was compared for Lu.", "limits": "There is no silicon channel, gate metal or fixed charge, and the layer was put at the interface by hand. The potentials have no explicit long-range electrostatics. PET-MAD's energies favour large dipoles more than r²SCAN's do, so it probably exaggerates differences between layers. The slab's free faces can set its gap. The melt's height is fixed by an assumed volume for each oxide, which the added thickness mostly repeats.", "note": "This is one small glass. Its step scatters from glass to glass by 0.6 to 1.2 V, depending on the layer, so only the mean of many is a prediction. A state's shares are as the DFT code divides it among the atoms, and another division would give other shares.", "zero_of_the_shifts": "The blank only adds HfO₂ to HfO₂, which should shift nothing, yet its vacuum step lies 0.26 ± 0.05 V from that of the stack with no layer, for an unknown cause. So the zero of these shifts is unsure by about that much, and those from the blank were mostly more negative than the measured ones. This layer's mean shift is negative from the blank and positive from the stack with no layer, so the calculation doesn't show which way it moves a threshold.", "threshold_shift_of_all_cells_V": {"mean": -0.252, "standard_error": 0.076, "cells": 128, "mean_from_the_stack_with_no_layer": 0.013}, "r2SCAN": {"vacuum_step_hafnia_less_silica_eV": -1.949, "slab_gap_eV": 3.994, "highest_filled_state_shares": {"O": 0.9, "Si": 0.03, "Hf": 0.0, "Lu": 0.07}, "lowest_empty_state_shares": {"O": 0.39, "Si": 0.0, "Hf": 0.61, "Lu": 0.0}, "threshold_shift_V": 0.108, "largest_force_left_eV_per_angstrom": 0.089, "dopants": {"Lu": {"effective_coordination_number": 5.13, "oxygen_bond_angstrom": 2.185, "share_of_its_oxygens_on_Si": 0.67, "share_of_its_oxygens_on_Hf": 0.37}}, "Si_O_Si_bridges": 39, "oxygens_on_one_Si": 18, "O_O_bonds": 0}, "structure_from_the_learned_potentials": {"cell_angstrom": [10.5, 10.5, 29.0], "elements": "O Si O Si O O Si Si O Si O Si O O O O Si O O O O Si Si O O O Si O O O O O Si O O O O Si O O O O Si O O Si Si Si O O O Si O O Si O O O O O O Si Si O O O O O Si Si Si Si O Hf O O Hf O O O Hf Hf O O O Hf O Hf O Hf O O Hf O O O O Hf O O O O O Hf Hf O O Hf Hf O O Hf Hf O Hf O O Hf O O O O O O O O Hf O Hf O Hf O O O O O O Hf O O O Hf Hf Hf O Lu O Lu Lu O O O Lu O O O O O O Lu Lu O Lu Lu", "tags": "00111000011111000101011110011001010101110110101111110011011000000000001111222222211212111121222212111111212122222222212111122221112212121111211111111111111111111111", "positions_angstrom": [[10.264, 2.8, 5.365], [2.263, 7.018, 6.909], [5.462, 5.434, 12.114], [9.559, 5.313, 16.499], [4.118, 7.279, 13.534], [3.798, 2.827, 8.154], [10.419, 5.594, 7.405], [8.931, 3.667, 5.874], [3.517, 6.931, 5.906], [5.558, 2.023, 14.481], [4.118, 1.006, 9.931], [3.9, 2.598, 9.749], [5.191, 3.398, 10.295], [6.052, 10.077, 10.914], [2.628, 7.058, 8.49], [5.298, 7.05, 7.73], [6.586, 6.3, 8.322], [9.52, 9.875, 14.81], [7.691, 7.498, 8.387], [9.049, 6.781, 10.63], [1.378, 5.684, 6.726], [0.527, 9.208, 14.824], [6.63, 0.15, 12.318], [8.916, 2.39, 9.715], [0.441, 0.274, 11.074], [4.754, 1.205, 6.213], [3.985, 2.627, 6.55], [7.931, 1.056, 11.835], [3.979, 1.952, 14.934], [5.816, 10.239, 8.183], [1.142, 0.468, 5.995], [6.849, 9.449, 13.394], [9.658, 3.0, 8.435], [1.678, 2.783, 13.083], [2.437, 2.69, 6.001], [3.362, 6.662, 11.024], [10.167, 6.987, 8.181], [6.092, 4.572, 10.909], [3.133, 4.807, 12.928], [6.528, 1.275, 15.547], [7.506, 3.908, 5.087], [1.444, 8.384, 10.476], [5.019, 10.172, 9.679], [3.308, 9.922, 7.305], [7.369, 3.73, 11.524], [5.055, 7.336, 6.143], [0.488, 9.667, 9.919], [9.078, 7.574, 9.255], [6.426, 5.648, 9.777], [0.41, 4.534, 15.948], [9.485, 9.104, 9.618], [4.021, 6.145, 12.426], [1.452, 8.335, 6.401], [1.031, 9.946, 8.402], [2.873, 7.767, 9.931], [2.671, 3.18, 10.637], [5.306, 8.948, 5.919], [4.027, 8.898, 9.81], [1.521, 10.302, 14.129], [5.923, 6.235, 5.277], [10.247, 4.506, 8.587], [1.723, 9.815, 6.98], [6.281, 4.722, 5.848], [6.855, 5.044, 7.338], [4.933, 3.802, 5.92], [8.547, 2.899, 7.256], [9.44, 5.187, 6.183], [0.447, 2.175, 7.85], [0.943, 2.064, 6.28], [4.836, 10.209, 6.878], [2.039, 3.915, 11.956], [8.44, 2.493, 11.231], [2.674, 8.317, 19.017], [0.825, 9.242, 18.481], [0.638, 6.346, 23.849], [0.633, 8.788, 23.911], [9.388, 2.4, 23.488], [2.384, 6.395, 21.89], [4.134, 6.345, 23.848], [2.385, 1.148, 21.907], [2.384, 7.641, 23.48], [3.874, 4.289, 18.298], [8.226, 4.562, 15.917], [9.384, 9.12, 22.098], [4.116, 5.519, 20.138], [5.887, 2.4, 23.488], [4.073, 0.083, 20.209], [5.96, 1.43, 19.861], [9.367, 1.742, 17.468], [2.145, 6.518, 19.776], [5.882, 6.399, 21.89], [1.368, 2.136, 15.99], [0.637, 4.982, 22.372], [2.385, 3.866, 22.091], [7.636, 8.788, 23.913], [0.636, 3.544, 23.907], [7.575, 10.322, 20.262], [9.385, 7.644, 23.481], [7.674, 2.338, 19.639], [7.924, 7.332, 19.151], [9.434, 6.894, 16.467], [5.806, 5.139, 18.116], [2.348, 2.926, 18.237], [9.401, 6.008, 19.718], [4.135, 10.234, 22.389], [9.376, 9.904, 18.467], [9.388, 6.396, 21.894], [0.431, 3.056, 17.541], [7.636, 10.236, 22.391], [5.887, 3.87, 22.093], [7.636, 1.102, 23.866], [2.386, 2.398, 23.489], [0.635, 10.234, 22.389], [9.389, 3.866, 22.089], [7.639, 4.982, 22.37], [0.639, 1.101, 23.865], [4.133, 8.786, 23.909], [9.264, 1.157, 19.664], [4.136, 1.1, 23.864], [4.359, 2.639, 19.595], [5.552, 8.095, 18.881], [9.128, 1.968, 14.528], [2.402, 5.576, 18.128], [5.886, 9.124, 22.101], [7.639, 3.545, 23.903], [5.886, 1.152, 21.907], [5.884, 7.642, 23.48], [0.929, 4.982, 11.63], [7.435, 9.16, 18.453], [0.29, 7.501, 19.32], [4.135, 4.982, 22.372], [2.384, 9.121, 22.098], [7.644, 5.129, 20.312], [9.386, 1.147, 21.908], [0.8, 10.423, 20.189], [7.634, 6.348, 23.844], [4.175, 9.439, 16.329], [2.396, 1.501, 19.747], [0.674, 5.181, 20.328], [5.921, 0.18, 18.285], [4.135, 3.543, 23.905], [8.417, 0.766, 15.914], [4.201, 9.5, 18.369], [6.093, 6.295, 19.704], [1.044, 9.211, 16.394], [10.307, 6.58, 12.221], [7.58, 9.337, 16.479], [8.461, 7.767, 14.844], [5.3, 8.563, 14.683], [6.168, 3.543, 14.34], [8.826, 5.957, 13.571], [9.678, 4.779, 18.086], [2.65, 0.457, 15.847], [0.248, 7.879, 13.973], [9.607, 2.964, 12.204], [0.409, 2.338, 19.548], [2.429, 0.255, 18.106], [5.62, 1.225, 13.037], [6.453, 6.999, 15.305], [0.17, 1.226, 12.98], [2.479, 3.661, 14.983], [4.064, 4.352, 16.281], [6.098, 5.062, 15.968], [8.329, 3.899, 13.812]]}, "structure_after_r2SCAN": {"cell_angstrom": [10.5, 10.5, 29.0], "elements": "O Si O Si O O Si Si O Si O Si O O O O Si O O O O Si Si O O O Si O O O O O Si O O O O Si O O O O Si O O Si Si Si O O O Si O O Si O O O O O O Si Si O O O O O Si Si Si Si O Hf O O Hf O O O Hf Hf O O O Hf O Hf O Hf O O Hf O O O O Hf O O O O O Hf Hf O O Hf Hf O O Hf Hf O Hf O O Hf O O O O O O O O Hf O Hf O Hf O O O O O O Hf O O O Hf Hf Hf O Lu O Lu Lu O O O Lu O O O O O O Lu Lu O Lu Lu", "tags": "00111000011111000101011110011001010101110110101111110011011000000000001111222222211212111121222212111111212122222222212111122221112212121111211111111111111111111111", "positions_angstrom": [[10.264, 2.8, 5.365], [2.263, 7.018, 6.909], [5.534, 5.276, 12.065], [9.922, 5.225, 16.279], [4.345, 7.238, 13.43], [3.798, 2.827, 8.154], [10.419, 5.594, 7.405], [8.931, 3.667, 5.874], [3.517, 6.931, 5.906], [5.847, 1.904, 14.368], [4.219, 0.978, 9.959], [4.066, 2.563, 9.715], [5.442, 3.271, 10.173], [6.181, 9.949, 10.839], [2.628, 7.058, 8.49], [5.298, 7.05, 7.73], [6.586, 6.3, 8.322], [9.905, 9.871, 14.57], [7.691, 7.498, 8.387], [9.056, 6.718, 10.591], [1.378, 5.684, 6.726], [0.886, 9.128, 14.587], [6.844, 0.002, 12.207], [8.925, 2.272, 9.635], [0.529, 0.228, 11.05], [4.754, 1.205, 6.213], [3.985, 2.627, 6.55], [8.073, 0.98, 11.763], [4.276, 1.906, 14.825], [5.816, 10.239, 8.183], [1.142, 0.468, 5.995], [7.213, 9.293, 13.224], [9.658, 3.0, 8.435], [1.862, 2.754, 12.998], [2.437, 2.69, 6.001], [3.45, 6.629, 10.979], [10.167, 6.987, 8.181], [6.241, 4.485, 10.852], [3.191, 4.836, 12.89], [6.813, 1.16, 15.44], [7.506, 3.908, 5.087], [1.458, 8.309, 10.471], [5.079, 10.131, 9.677], [3.308, 9.922, 7.305], [7.558, 3.697, 11.467], [5.055, 7.336, 6.143], [0.513, 9.623, 9.908], [9.073, 7.558, 9.248], [6.477, 5.642, 9.777], [0.758, 4.434, 15.716], [9.502, 9.072, 9.653], [4.152, 6.096, 12.35], [1.452, 8.335, 6.401], [1.031, 9.946, 8.402], [2.917, 7.746, 9.92], [2.906, 3.213, 10.618], [5.306, 8.948, 5.919], [4.04, 8.897, 9.819], [1.904, 10.197, 13.898], [5.923, 6.235, 5.277], [10.247, 4.506, 8.587], [1.723, 9.815, 6.98], [6.281, 4.722, 5.848], [6.855, 5.044, 7.338], [4.933, 3.802, 5.92], [8.547, 2.899, 7.256], [9.44, 5.187, 6.183], [0.447, 2.175, 7.85], [0.943, 2.064, 6.28], [4.836, 10.209, 6.878], [2.171, 3.896, 11.882], [8.576, 2.402, 11.168], [3.04, 8.138, 18.738], [1.191, 9.065, 18.225], [1.022, 6.149, 23.578], [1.017, 8.591, 23.639], [9.771, 2.203, 23.216], [2.767, 6.198, 21.619], [4.517, 6.148, 23.576], [2.768, 0.951, 21.635], [2.768, 7.444, 23.208], [4.229, 4.128, 18.054], [8.566, 4.501, 15.728], [9.768, 8.923, 21.826], [4.484, 5.335, 19.879], [6.27, 2.203, 23.217], [4.458, -0.109, 19.957], [6.328, 1.248, 19.6], [9.66, 1.62, 17.285], [2.511, 6.353, 19.513], [6.265, 6.202, 21.618], [1.614, 1.985, 15.766], [1.021, 4.786, 22.101], [2.768, 3.669, 21.819], [8.019, 8.591, 23.641], [1.019, 3.348, 23.635], [7.953, 10.123, 20.002], [9.768, 7.447, 23.209], [8.039, 2.15, 19.438], [8.286, 7.162, 18.917], [9.813, 6.806, 16.267], [6.187, 4.938, 17.884], [2.696, 2.78, 17.974], [9.775, 5.856, 19.47], [4.519, 10.038, 22.117], [9.748, 9.734, 18.2], [9.771, 6.199, 21.622], [0.742, 2.91, 17.326], [8.02, 10.039, 22.119], [6.27, 3.674, 21.822], [8.02, 0.906, 23.594], [2.769, 2.201, 23.217], [1.019, 10.038, 22.118], [9.772, 3.669, 21.817], [8.022, 4.785, 22.098], [1.022, 0.904, 23.594], [4.517, 8.589, 23.637], [9.629, 0.968, 19.413], [4.52, 0.903, 23.592], [4.716, 2.442, 19.326], [5.92, 7.9, 18.584], [9.371, 1.936, 14.41], [2.753, 5.412, 17.875], [6.27, 8.927, 21.829], [8.022, 3.348, 23.632], [6.269, 0.955, 21.635], [6.268, 7.445, 23.208], [1.041, 4.893, 11.446], [7.803, 8.975, 18.193], [0.661, 7.341, 19.088], [4.518, 4.785, 22.1], [2.768, 8.924, 21.826], [8.026, 4.953, 20.051], [9.77, 0.95, 21.636], [1.168, 10.232, 19.936], [8.017, 6.151, 23.572], [4.502, 9.341, 16.107], [2.768, 1.338, 19.48], [1.048, 5.0, 20.064], [6.306, -0.008, 18.039], [4.518, 3.346, 23.633], [8.721, 0.669, 15.729], [4.571, 9.324, 18.125], [6.477, 6.114, 19.437], [1.4, 9.089, 16.149], [10.566, 6.597, 11.98], [7.941, 9.201, 16.226], [8.8, 7.696, 14.632], [5.634, 8.471, 14.507], [6.5, 3.394, 14.165], [9.152, 5.916, 13.395], [10.048, 4.643, 17.847], [2.981, 0.358, 15.636], [0.563, 7.803, 13.762], [9.815, 2.847, 12.053], [0.784, 2.145, 19.302], [2.795, 0.098, 17.87], [5.804, 0.991, 12.995], [6.792, 6.899, 15.1], [0.397, 1.158, 12.957], [2.739, 3.615, 14.848], [4.402, 4.279, 16.06], [6.425, 4.964, 15.744], [8.643, 3.874, 13.626]]}, "run_times": ["melt and quench of 2 cells with the learned potential PET-MAD, 64 runs (164 atoms): 2,737 to 4,659 s each on 4 vCPUs (AMD EPYC, Intel Xeon).", "r²SCAN relaxation, 128 runs (164 atoms): 130 to 1,307 s each on 16 vCPUs (AMD EPYC, Intel Xeon).", "HSE06 single point, 4 runs (164 atoms): 473 to 563 s each on 16 vCPUs (AMD EPYC)."]}